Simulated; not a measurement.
{"step": "Al(CH3)Br* → AlBr* + CH3*", "face": "Mo(110)", "about": "Part of a network of reactions for the thermal atomic layer deposition of Mo on itself. The slab was cut from the crystal at rev-vdW-DF2's lattice (a = 3.149 Å), and is 6.7 Å thick, with its lowest 50% of atoms held. In rev-vdW-DF2's tests of this slab with Cl, CO and an adatom, a finer k-mesh than the energies' moved an energy of adsorption by up to 0.03 eV (1.5%), a wider cell (where the site was the same) by 0.02 eV (0.8%), and more held layers by 0.02 eV (0.9%), where the percentages are of those energies' mean size. ", "method": "Plane-wave PAW DFT in our DFT code. rev-vdW-DF2 made the structures and vibrations, from starts that learned potentials proposed, and r²SCAN+rVV10, optB88-vdW and RPBE are single points on those structures. optB88-vdW is close kin to rev-vdW-DF2, so their agreement shows little, and RPBE has no dispersion, so it binds large fragments too weakly. A star marks what is adsorbed. Each fragment is alone in its cell on a clean face, where a film that grows is crowded and rough. Energies are electronic, with no zero-point energy unless they say so. The slab is Mo64, with its lowest 32 atoms held, in a cell of 1.12 nm² by 25 Å, with a dipole correction. Its k-mesh is 2×2 shifted for structures and 3×3 for energies, which are extrapolated from a Gaussian smearing of 0.2 eV. Each energy had a search for lower electronic states. rev-vdW-DF2's also tested for a magnet, and the other methods have spin only where it found one. Wavenumbers are with the slab held still, so by the reduced mass the stretch of a bond to one of its atoms is too low, by up to about half where that atom is much the lighter. Reactants and products are each at their lowest found, and apart, from runs that aren't among those timed here. Atoms count as bonded within 1.22 times the sum of their covalent radii plus 0.1 Å, and hollows of different stacking aren't told apart.", "search": "The learned potential PET-MAD began 18 scans and 40 guesses with the bonds half made, and refined the lowest, which it also tried at 24 other places. Another learned potential climbed from 32 copies of the lowest tops. A second search began from a low pose of Al(CH3)Br* that DFT had relaxed, and DFT also tried pulling that apart. DFT tried 3 of the lowest paths, and a lower one may exist. Moves between sites and conformers are taken to be faster than the step. One calculator jumped between all these structures, which is the likely cause of any warning on its trajectory's energy.", "known_errors": ["Against 15 barriers of small molecules on Ru, Rh, Ir and NiAl, derived from measurements (three are those of functionals that match molecular beams, one of them RPBE), the mean absolute error was 0.41 eV (46% of the mean size) in rev-vdW-DF2, 0.50 (55%) in r²SCAN+rVV10, 0.35 (39%) in optB88-vdW and 0.16 (18%) in RPBE. On average rev-vdW-DF2 put the 7 from the gas 0.56 eV (77%) too low, the 5 splittings on the surface 0.29 eV (31%) too low and the 3 recombinations 0.28 eV (22%) too high. In rev-vdW-DF2, 29 differences between them of over 0.2 eV (0.87 on average) were 58% off, and 86% had the right sign. So rev-vdW-DF2 missed our pass mark (0.2 eV and 25%, with differences under 50% off and 85% right in sign). RPBE met it. Trends between faces are barely tested. No measured case had a halogen, a precursor or a large ligand, or was on Mo or a silicide.", "In all 26 whole reactions that were checked against tabulated enthalpies (of metal halides, carbonyls and RuO₄), all four methods put the way from the gaseous precursor to the film too far uphill, by a mean 1.6 to 1.9 eV a molecule (47% to 57% of the mean size). Their spread doesn't show this error, and how it's shared among the steps is unknown.", "A random 162 steps were searched again on PET-MAD alone, about three times as hard and from another seed. In rev-vdW-DF2 its top was over 0.1 eV lower (about 14% of a typical barrier) in 24, and that much higher in 11. Only 10 of the lower ones were converged saddles that lead to the products, and those were at most 0.5 eV lower.", "As a test of the program alone, VASP made r²SCAN+rVV10 single points on the same structures for 1099 steps of smaller fragments without spin. Its barriers differed from our DFT code's by a mean 0.004 eV (0.6% of their mean size), and by at most 0.03."], "outcome": "On the lowest proposed path DFT found no saddle, and its start relaxed straight to the products. The top is no stationary point: DFT relaxed it with its reacting coordinates held where PET-MAD's path was highest, and with springs on any other bond within the adsorbate that was about to part.", "top_above_the_reactants_eV": {"rev-vdW-DF2": 0.8, "r²SCAN+rVV10": 0.77, "optB88-vdW": 0.86, "RPBE": 0.81, "range": "0.09 eV, 11% of their mean size (0.09 eV without RPBE)"}, "reaction_energy_eV": {"rev-vdW-DF2": 0.12, "r²SCAN+rVV10": 0.09, "optB88-vdW": 0.15, "RPBE": 0.08, "range": "0.07 eV, 64% of their mean size (0.06 eV without RPBE)", "signs": "agree"}, "rates": {"about": "By transition-state theory, at kT/h over the highest in free energy of the top and the two sides, with no tunnelling, diffusion or count of equivalent paths. Where two fragments meet, a constant is per site, and is to be multiplied by both coverages. The adsorbate's atoms vibrate harmonically on a rigid slab, with imaginary modes and those under 50 cm⁻¹ raised to that, which understates the entropy of what is loosely bound.", "°C": [200, 300, 400], "forward": {"rev-vdW-DF2_zero_point_change_to_the_top_eV": -0.07, "rev-vdW-DF2_prefactor_over_the_top_at_300_°C_per_s": "3.7e+11", "log10_rate_constant_per_s": {"rev-vdW-DF2": [3.8, 5.2, 6.1], "r²SCAN+rVV10": [4.2, 5.5, 6.4], "optB88-vdW": [3.2, 4.7, 5.7], "RPBE": [3.7, 5.1, 6.0], "range": [1.0, 0.8, 0.7], "range_without_RPBE": [1.0, 0.8, 0.7]}}, "backward": {"rev-vdW-DF2_zero_point_change_to_the_top_eV": -0.04, "rev-vdW-DF2_prefactor_over_the_top_at_300_°C_per_s": "5.6e+12", "log10_rate_constant_per_s": {"rev-vdW-DF2": [5.9, 7.1, 7.9], "r²SCAN+rVV10": [5.9, 7.1, 8.0], "optB88-vdW": [5.6, 6.9, 7.8], "RPBE": [5.3, 6.6, 7.6], "range": [0.6, 0.5, 0.4], "range_without_RPBE": [0.3, 0.2, 0.2]}}}, "in_rev-vdW-DF2": {"apart": {"Al(CH3)Br*": "Al to 3 Mo; Br to 3 Mo", "AlBr*": "Al to 4 Mo", "CH3*": "C to 3 Mo"}, "along_the_path": {"top": {"eV_against_the_top_on_the_structures_mesh": 0.0, "parting_Al1–C3_Å": 2.32, "bonded": "Al to 4 Mo; C to 3 Mo; H to 1 Mo (×2)"}, "after": {"eV_against_the_top_on_the_structures_mesh": -0.76, "parting_Al1–C3_Å": 4.85, "bonded": "Al to 4 Mo; C to 3 Mo"}}, "at_the_top": {"bonds_to_the_slab_Å": {"Al1–Mo(s)": [2.6, 2.65, 2.83, 3.13], "C3–Mo(s)": [2.36, 2.49, 2.63], "H5–Mo(s)": [2.14], "H6–Mo(s)": [2.12]}, "own_bonds_Å": {"Al1–Br2": 2.29, "Al1–C3": 2.32, "C3–H4": 1.11, "C3–H5": 1.15, "C3–H6": 1.15}, "bader_charge_e": -0.15, "bader_charges_e": {"Al1": 1.31, "Br2": -0.77, "C3": -0.73, "H4": 0.07, "H5": -0.02, "H6": -0.02}, "work_function_eV": {"clean": 4.84, "with_it": 5.02}, "d_band_centre_of_the_bonded_atoms_when_clean_eV": -0.21, "largest_move_of_a_slab_atom_Å": 0.11, "wavenumbers_cm-1": "148i 26 41 110 139 183 206 249 364 450 536 685 1135 1296 1453 2391 2449 2840", "structure_Å": "Al1 0.00 0.00 2.06; Br2 0.34 0.16 4.31; C3 -2.28 -0.42 1.91; H4 -2.01 -0.43 2.99; H5 -2.97 -1.34 1.93; H6 -2.96 0.49 1.87; Mo(s) -2.09 1.28 0.11; Mo(s) -1.13 -1.30 0.04; Mo(s) 0.67 1.38 -0.05; Mo(s) 1.56 -1.26 0.05; Mo(s) -3.91 -1.23 0.02"}}, "notes_on_the_results": {"doubts": ["Al(CH3)Br* is 0.84 eV higher in rev-vdW-DF2 in the lowest pose found with no bond past the usual limit."]}, "run_times": ["a search for a fragment's poses with the learned potential PET-MAD (70 atoms): 429 s on 16 vCPUs (Intel Xeon).", "a search for a step's saddles with the learned potential PET-MAD, 2 runs (70 atoms): 548 to 1,292 s each on 16 vCPUs (AMD EPYC, Intel Xeon).", "rev-vdW-DF2 search for a saddle and its ends in our DFT code, with the learned potential PET-MAD choosing the steps, 3 runs (70 atoms): 339 to 3,752 s each on 16 vCPUs (AMD EPYC, Intel Xeon).", "rev-vdW-DF2 relaxation of a slab in our DFT code (64 atoms): 29 s on 16 vCPUs (AMD EPYC).", "rev-vdW-DF2 single point on a slab in our DFT code, with a search for lower electronic states, 3 runs (64 to 70 atoms): 20 to 575 s each on 16 vCPUs (AMD EPYC, Intel Xeon).", "r²SCAN+rVV10 single point on a slab in our DFT code, with a search for lower electronic states, 2 runs (64 to 70 atoms): 137 to 166 s each on 16 vCPUs (AMD EPYC).", "optB88-vdW single point on a slab in our DFT code, with a search for lower electronic states, 2 runs (64 to 70 atoms): 41 to 55 s each on 16 vCPUs (AMD EPYC).", "RPBE single point on a slab in our DFT code, with a search for lower electronic states, 2 runs (64 to 70 atoms): 41 to 45 s each on 16 vCPUs (AMD EPYC).", "searches for saddles and their ends with a learned potential, and not DFT (70 atoms): 33 s on one shared H100.", "rev-vdW-DF2 force constants of an adsorbate by finite differences in our DFT code (70 atoms): 783 s on 16 vCPUs (AMD EPYC)."]}